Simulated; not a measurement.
{"formula": "RbNdCr2O8", "space_group": "P-3m1", "property": "band gap", "method": {"name": "HSE06, without phonons or spin–orbit coupling", "program": "our DFT code", "known_error": "We have no test on chromates, and in our tests on 35 oxides of other early transition metals with wide gaps, HSE06 lay 1.0 eV above the measured edge of absorption on average."}, "notes": ["The chromate ion also absorbs light below this gap, by an excitation within the ion, so the gap is no edge of absorption.", "Real 4f levels can lie within the gap, and absorb light below it.", "The remaining notes are on the crystal's structure and ground state.", "Nd is calculated as trivalent, with its 4f electrons held in the core, so their moment and levels are left out. Its PAW file is pslibrary's, regenerated with an added f projector that was set by agreement with VASP."], "values": {"band_gap_eV": 4.08, "gap_type": "direct", "valence_top_at": "Γ", "conduction_bottom_at": "Γ", "least_direct_gap_eV": 4.08}, "structure": {"cell": {"a": 5.82, "c": 7.93}, "sites": [["Rb", "1a", 0, 0, 0], ["Nd", "1b", 0, 0, 0.5], ["Cr", "2d", "1/3", "2/3", 0.2411], ["O", "2d", "1/3", "2/3", 0.0401], ["O", "6i", 0.1785, 0.8215, 0.3102]], "relaxed_in": "r²SCAN", "starting_structure": "a calculated one from the Alexandria database"}, "ground_state": {"method": "r²SCAN", "program": "our DFT code", "energy_above_hull_meV_per_atom": 8, "band_gap_eV": 3.0, "magnetic_order_without_4f_moments": "none"}, "run_times": {"this_property": ["Our DFT code, HSE06 single point with band energies (12 atoms, 48 k-points, bands at 4 k-points): 43 s on 16 vCPUs (Intel Xeon)."]}}